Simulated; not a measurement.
{"material": "Nb₃Pt on diamond(001)", "family": "contacts to diamond", "design": {"semiconductor": "diamond", "face": "(001)", "contact": "Nb3Pt", "termination": null}, "name": "Nb₃Pt on diamond(001)", "semiconductor": "diamond", "semiconductor_face": "(001)", "contact": "Nb3Pt", "contact_structure": "relaxed from COD 1538015", "contact_space_group": "Pm-3n", "spin": "none, so any magnetic order is left out", "terminating_element": null, "segregated_element": null, "method": "Periodic cells of alternating semiconductor and contact, each with two interfaces and its own orientation of the contact, which takes the strain. The learned potential PET-MAD chose each cell's endings and arrangement. Our DFT code then relaxed all but the semiconductor's middle in r²SCAN (PAW, 480 eV). A barrier joins r²SCAN's Fermi level to the bulk's HSE06 band edges through the electrostatic potential in that middle, with spin–orbit coupling in the valence edge. It and the interface energy are means of the cell's two interfaces. The interface energy is against the bulk semiconductor and the strained contact, whose strain energy is the learned potential's, at the chemical potentials given, which are in the middle of any range that is left free, and against the pure element for any added atoms. That with no reservoir has each cell at the potentials that favour it least, of those that the two crystals allow. A relaxation has settled once its forces are under 0.12 eV/Å and the next step promises under 0.03 eV, or once they are under 0.35 eV/Å and two steps have gained under 0.03 eV.", "check_against_measurements": {"summary": "This method failed its comparison with measurements on such contacts. Against published hole barriers of 38 contacts on bare or terminated diamond, it was 0.62 eV off (root mean square), and 0.31 eV too high on average. The difference between two contacts or terminations was 0.66 eV off, which ties with the 0.67 eV of predicting none. Compounds and interface energies are unchecked. That comparison came before terminated faces were made to keep their order, and a rerun of most of those cases was no better. The calculated gap is 5.30 eV, against a measured 5.47 (as quoted by Baumann and Nemanich, Journal of Applied Physics 83, 2072, 1998). So these values are this method's, and aren't known to be a real contact's.", "properties": {}}, "notes": ["every interface is clean and at 0 K; the search lets the outer 3 to 4 Å of each crystal mix, which for a reactive metal can take up most or all of the contact, as that may be only 11 Å thick", "the search is short and can miss the lowest arrangement, and the barriers have no image lowering or band bending", "the k-mesh is shifted to leave out the zone's centre, so states at a band's very edge aren't sampled; a negative barrier means that the Fermi level lies in the band, and its size is rough", "VASP supplied the band edges' small steps from the k-mesh to the true extrema, and the spin–orbit shift"], "electron_barrier_eV": 3.78, "hole_barrier_eV": 1.51, "hse06_band_gap_eV": 5.3, "interface_energy_J_per_m2": 3.58, "interface_energy_with_no_reservoir_J_per_m2": 3.83, "values_are": "means over the cells", "cells_without_a_result": 0, "barrier_standard_error_eV": 0.13, "barrier_standard_error_is": "from these cells' scatter", "chemical_potentials_against_the_elements_eV": {"C": 0.0, "Nb": -0.3, "Pt": -0.91}, "cells": [{"contact_face": "(100)", "contact_strains_percent": [-2.6, -2.6], "area_angstrom2": 25.4, "formula": "C80Nb16Pt5", "electron_barrier_eV": 3.65, "hole_barrier_eV": 1.65, "interface_energy_J_per_m2": 3.29, "k_mesh": [6, 6, 1], "largest_force_eV_per_angstrom": 0.347, "relaxation_settled": true, "thickest_mixed_layer_angstrom": 0.0, "contact_atoms": 21, "contact_atoms_over_3.6_angstrom_from_the_semiconductors": 13, "structure_from_the_learned_potential": {"lattice_angstrom": [[5.035, 0.0, 0.0], [0.0, 5.035, 0.0], [-2.527, -1.263, 32.158]], "species": ["Nb", "Pt", "Nb", "Nb", "Nb", "C", "C", "C", "C", "C", "C", "C", "C", "C", "C", "C", "C", "C", "C", "C", "C", "C", "C", "C", "C", "C", "C", "C", "C", "C", "C", "C", "C", "C", "C", "C", "C", "C", "C", "C", "C", "C", "C", "C", "C", "C", "C", "C", "C", "C", "C", "C", "C", "C", "C", "C", "C", "C", "C", "C", "C", "C", "C", "C", "C", "C", "C", "C", "C", "C", "C", "C", "C", "C", "C", "C", "C", "C", "C", "C", "C", "C", "C", "C", "C", "Nb", "Nb", "Nb", "Pt", "Nb", "Pt", "Nb", "Nb", "Nb", "Nb", "Nb", "Pt", "Nb", "Pt", "Nb", "Nb"], "cartesian_positions_angstrom": [[5.042, 1.263, -11.708], [2.526, 1.264, -10.625], [3.782, 3.782, -10.141], [1.272, 3.783, -10.141], [5.045, 1.266, -9.076], [3.792, 2.943, -7.97], [1.269, 2.943, -7.971], [3.784, 4.62, -7.979], [1.259, 4.616, -7.976], [2.528, 2.606, -7.165], [2.522, 4.953, -7.162], [5.049, 2.613, -7.115], [5.037, 4.943, -7.117], [2.527, 1.26, -6.335], [5.038, 1.258, -6.272], [2.526, 3.778, -6.16], [0.002, 3.779, -6.132], [1.272, 1.263, -5.388], [3.773, 1.26, -5.379], [1.273, 3.775, -5.296], [3.776, 3.777, -5.29], [3.77, 0.01, -4.449], [1.267, 0.006, -4.453], [1.26, 2.512, -4.448], [3.773, 2.512, -4.443], [2.518, 2.518, -3.561], [2.518, 0.0, -3.561], [0.0, 2.518, -3.561], [0.0, 0.0, -3.561], [2.518, 3.777, -2.67], [2.518, 1.259, -2.67], [0.0, 3.777, -2.67], [0.0, 1.259, -2.67], [3.777, 1.259, -1.78], [3.777, 3.777, -1.78], [1.259, 1.259, -1.78], [1.259, 3.777, -1.78], [3.777, 2.518, -0.89], [3.777, 5.036, -0.89], [1.259, 2.518, -0.89], [1.259, 5.036, -0.89], [0.0, 0.0, 0.0], [0.0, 2.518, 0.0], [2.518, 0.0, 0.0], [2.518, 2.518, 0.0], [0.0, 1.259, 0.89], [0.0, 3.777, 0.89], [2.518, 1.259, 0.89], [2.518, 3.777, 0.89], [1.259, 3.777, 1.78], [1.259, 1.259, 1.78], [3.777, 3.777, 1.78], [3.777, 1.259, 1.78], [1.259, 0.0, 2.67], [1.259, 2.518, 2.67], [3.777, 0.0, 2.67], [3.777, 2.518, 2.67], [2.518, 2.518, 3.561], [2.518, 0.0, 3.561], [5.036, 2.518, 3.561], [5.036, 0.0, 3.561], [5.039, 1.248, 4.451], [2.521, 3.788, 4.454], [0.004, 3.788, 4.448], [2.52, 1.246, 4.453], [1.26, 1.243, 5.34], [3.781, 1.24, 5.339], [3.786, 3.786, 5.337], [1.257, 3.795, 5.337], [3.789, 2.514, 6.178], [1.256, 2.519, 6.184], [3.785, 5.029, 6.276], [1.25, 5.036, 6.276], [2.525, 2.514, 7.014], [-0.0, 2.524, 7.048], [2.516, 5.033, 7.159], [5.04, 5.043, 7.226], [2.516, 3.679, 8.001], [2.527, 1.351, 8.0], [-0.004, 3.692, 8.057], [-0.001, 1.357, 8.059], [1.271, 1.692, 8.849], [1.26, 3.36, 8.855], [3.771, 3.358, 8.856], [3.772, 1.694, 8.856], [2.516, 5.041, 9.963], [1.251, 2.521, 11.028], [3.775, 2.521, 11.029], [-0.006, 5.041, 11.512], [2.511, 5.035, 12.59], [2.512, 2.517, 13.814], [5.03, 3.778, 13.926], [5.029, 1.265, 13.925], [2.515, 5.035, 15.167], [1.271, 2.518, 16.518], [3.766, 2.519, 16.521], [-0.0, 5.038, 16.525], [2.515, 5.038, 17.875], [2.515, 2.52, 19.227], [5.032, 3.775, 19.118], [5.031, 1.263, 19.124]]}, "structure_relaxed_in_r2scan": {"lattice_angstrom": [[5.035, 0.0, 0.0], [0.0, 5.035, 0.0], [-2.525, -1.259, 32.165]], "species": ["Nb", "Pt", "Nb", "Nb", "Nb", "C", "C", "C", "C", "C", "C", "C", "C", "C", "C", "C", "C", "C", "C", "C", "C", "C", "C", "C", "C", "C", "C", "C", "C", "C", "C", "C", "C", "C", "C", "C", "C", "C", "C", "C", "C", "C", "C", "C", "C", "C", "C", "C", "C", "C", "C", "C", "C", "C", "C", "C", "C", "C", "C", "C", "C", "C", "C", "C", "C", "C", "C", "C", "C", "C", "C", "C", "C", "C", "C", "C", "C", "C", "C", "C", "C", "C", "C", "C", "C", "Nb", "Nb", "Nb", "Pt", "Nb", "Pt", "Nb", "Nb", "Nb", "Nb", "Nb", "Pt", "Nb", "Pt", "Nb", "Nb"], "cartesian_positions_angstrom": [[5.04, 1.26, -11.713], [2.523, 1.26, -10.619], [3.788, 3.778, -10.204], [1.258, 3.778, -10.203], [5.04, 1.26, -9.109], [3.792, 2.955, -7.976], [1.253, 2.958, -7.978], [3.793, 4.598, -7.977], [1.254, 4.599, -7.979], [2.522, 2.614, -7.171], [2.523, 4.945, -7.173], [5.043, 2.618, -7.114], [5.042, 4.937, -7.114], [2.52, 1.26, -6.348], [5.04, 1.261, -6.295], [2.524, 3.781, -6.162], [0.005, 3.778, -6.132], [1.266, 1.261, -5.396], [3.776, 1.258, -5.399], [1.269, 3.776, -5.301], [3.779, 3.778, -5.299], [3.772, 0.009, -4.453], [1.263, 0.008, -4.455], [1.262, 2.511, -4.453], [3.772, 2.509, -4.454], [2.518, 2.518, -3.561], [2.518, 0.0, -3.561], [0.0, 2.518, -3.561], [0.0, 0.0, -3.561], [2.518, 3.777, -2.67], [2.518, 1.259, -2.67], [0.0, 3.777, -2.67], [0.0, 1.259, -2.67], [3.777, 1.259, -1.78], [3.777, 3.777, -1.78], [1.259, 1.259, -1.78], [1.259, 3.777, -1.78], [3.777, 2.518, -0.89], [3.777, 5.036, -0.89], [1.259, 2.518, -0.89], [1.259, 5.036, -0.89], [0.0, 0.0, 0.0], [0.0, 2.518, 0.0], [2.518, 0.0, 0.0], [2.518, 2.518, 0.0], [0.0, 1.259, 0.89], [0.0, 3.777, 0.89], [2.518, 1.259, 0.89], [2.518, 3.777, 0.89], [1.259, 3.777, 1.78], [1.259, 1.259, 1.78], [3.777, 3.777, 1.78], [3.777, 1.259, 1.78], [1.259, 0.0, 2.67], [1.259, 2.518, 2.67], [3.777, 0.0, 2.67], [3.777, 2.518, 2.67], [2.518, 2.518, 3.561], [2.518, 0.0, 3.561], [5.036, 2.518, 3.561], [5.036, 0.0, 3.561], [5.038, 1.248, 4.453], [2.521, 3.793, 4.452], [-0.001, 3.787, 4.449], [2.519, 1.243, 4.452], [1.258, 1.243, 5.339], [3.78, 1.241, 5.338], [3.783, 3.792, 5.337], [1.255, 3.794, 5.332], [3.784, 2.517, 6.171], [1.253, 2.521, 6.169], [3.785, 5.034, 6.285], [1.249, 5.034, 6.285], [2.518, 2.515, 7.007], [0.0, 2.52, 7.042], [2.517, 5.032, 7.179], [5.036, 5.036, 7.241], [2.519, 3.672, 7.999], [2.519, 1.358, 7.995], [-0.001, 3.684, 8.052], [-0.0, 1.355, 8.054], [1.271, 1.7, 8.858], [1.267, 3.341, 8.861], [3.769, 3.341, 8.863], [3.766, 1.702, 8.858], [2.518, 5.037, 9.992], [1.266, 2.519, 11.087], [3.77, 2.519, 11.086], [-0.001, 5.036, 11.502], [2.516, 5.036, 12.595], [2.516, 2.518, 13.828], [5.034, 3.777, 13.935], [5.033, 1.26, 13.934], [2.516, 5.036, 15.185], [1.263, 2.518, 16.523], [3.771, 2.518, 16.524], [-0.001, 5.037, 16.524], [2.516, 5.037, 17.862], [2.516, 2.519, 19.221], [5.034, 3.777, 19.112], [5.033, 1.261, 19.115]]}}, {"contact_face": "(110)", "contact_strains_percent": [3.3, -2.6], "area_angstrom2": 38.0, "formula": "C122Nb24Pt6", "electron_barrier_eV": 3.92, "hole_barrier_eV": 1.38, "interface_energy_J_per_m2": 3.88, "k_mesh": [6, 4, 1], "largest_force_eV_per_angstrom": 0.27, "relaxation_settled": true, "thickest_mixed_layer_angstrom": 0.3, "contact_atoms": 30, "contact_atoms_over_3.6_angstrom_from_the_semiconductors": 14, "structure_from_the_learned_potential": {"lattice_angstrom": [[5.035, 0.0, 0.0], [0.0, 7.553, 0.0], [-2.518, 2.509, 32.092]], "species": ["Pt", "Pt", "Nb", "Nb", "Nb", "Nb", "C", "Nb", "Nb", "C", "C", "C", "C", "C", "C", "C", "C", "C", "C", "C", "C", "C", "C", "C", "C", "C", "C", "C", "C", "C", "C", "C", "C", "C", "C", "C", "C", "C", "C", "C", "C", "C", "C", "C", "C", "C", "C", "C", "C", "C", "C", "C", "C", "C", "C", "C", "C", "C", "C", "C", "C", "C", "C", "C", "C", "C", "C", "C", "C", "C", "C", "C", "C", "C", "C", "C", "C", "C", "C", "C", "C", "C", "C", "C", "C", "C", "C", "C", "C", "C", "C", "C", "C", "C", "C", "C", "C", "C", "C", "C", "C", "C", "C", "C", "C", "C", "C", "C", "C", "C", "C", "C", "C", "C", "C", "C", "C", "C", "C", "C", "C", "C", "C", "C", "C", "C", "C", "C", "C", "Nb", "Nb", "C", "Nb", "Nb", "Nb", "Nb", "Pt", "Pt", "Nb", "Nb", "Nb", "Nb", "Nb", "Nb", "Pt", "Pt", "Nb", "Nb", "Nb", "Nb", "Nb", "Nb"], "cartesian_positions_angstrom": [[3.808, 5.709, -13.817], [1.239, 1.853, -13.816], [1.246, 4.675, -12.812], [3.799, 2.892, -12.806], [2.523, 7.559, -11.928], [0.005, 0.008, -11.912], [2.517, 3.79, -11.272], [3.913, 5.277, -11.018], [1.135, 2.296, -11.02], [-0.002, 3.781, -9.827], [2.521, 3.784, -9.811], [2.522, 6.737, -9.728], [2.514, 0.818, -9.734], [5.023, 0.805, -9.707], [0.027, 6.754, -9.707], [3.788, 3.729, -8.966], [1.248, 3.835, -8.969], [1.271, 6.4, -8.902], [3.766, 1.16, -8.904], [3.781, 6.382, -8.872], [1.265, 1.173, -8.877], [1.256, 5.093, -8.056], [3.778, 5.052, -8.037], [3.771, 2.471, -8.051], [1.265, 2.504, -8.036], [3.772, 0.007, -7.898], [1.268, 7.552, -7.899], [2.517, 5.049, -7.144], [2.517, 2.508, -7.15], [5.037, 5.049, -7.146], [0.006, 2.504, -7.148], [5.036, 0.001, -7.045], [2.522, 7.551, -7.046], [2.516, 3.778, -6.263], [0.002, 3.78, -6.261], [2.522, 6.282, -6.198], [2.52, 1.274, -6.205], [5.034, 6.284, -6.204], [5.038, 1.268, -6.204], [3.775, 3.774, -5.358], [1.261, 3.773, -5.357], [1.26, 6.283, -5.328], [1.254, 1.273, -5.322], [3.781, 1.275, -5.327], [3.781, 6.279, -5.322], [1.254, 2.522, -4.447], [3.779, 5.028, -4.439], [3.776, 0.003, -4.445], [1.259, 5.03, -4.448], [3.775, 2.519, -4.442], [1.261, 7.554, -4.445], [2.518, 0.0, -3.561], [2.518, 2.518, -3.561], [2.518, 5.036, -3.561], [0.0, 0.0, -3.561], [0.0, 2.518, -3.561], [0.0, 5.036, -3.561], [2.518, 1.259, -2.67], [2.518, 3.777, -2.67], [2.518, 6.294, -2.67], [0.0, 1.259, -2.67], [0.0, 3.777, -2.67], [5.036, 6.294, -2.67], [3.777, 6.294, -1.78], [3.777, 1.259, -1.78], [3.777, 3.777, -1.78], [1.259, 6.294, -1.78], [1.259, 1.259, -1.78], [1.259, 3.777, -1.78], [3.777, 7.553, -0.89], [3.777, 2.518, -0.89], [3.777, 5.036, -0.89], [1.259, 7.553, -0.89], [1.259, 2.518, -0.89], [1.259, 5.036, -0.89], [0.0, 5.036, 0.0], [0.0, 0.0, 0.0], [0.0, 2.518, 0.0], [2.518, 5.036, 0.0], [2.518, 0.0, 0.0], [2.518, 2.518, 0.0], [0.0, 6.294, 0.89], [0.0, 1.259, 0.89], [0.0, 3.777, 0.89], [2.518, 6.294, 0.89], [2.518, 1.259, 0.89], [2.518, 3.777, 0.89], [1.259, 3.777, 1.78], [1.259, 6.294, 1.78], [1.259, 1.259, 1.78], [3.777, 3.777, 1.78], [3.777, 6.294, 1.78], [3.777, 1.259, 1.78], [1.259, 5.036, 2.67], [1.259, 7.553, 2.67], [1.259, 2.518, 2.67], [3.777, 5.036, 2.67], [3.777, 7.553, 2.67], [3.777, 2.518, 2.67], [2.518, 2.518, 3.561], [2.518, 5.036, 3.561], [2.518, 0.0, 3.561], [5.036, 2.518, 3.561], [5.036, 5.036, 3.561], [5.036, 0.0, 3.561], [2.522, 6.288, 4.404], [-0.005, 6.29, 4.408], [2.518, 1.252, 4.475], [0.003, 1.248, 4.473], [2.514, 3.789, 4.482], [5.032, 3.791, 4.487], [3.773, 6.302, 5.249], [1.263, 6.287, 5.254], [1.264, 1.245, 5.374], [3.769, 3.787, 5.376], [3.783, 1.218, 5.387], [1.251, 3.824, 5.392], [1.259, 7.47, 6.22], [3.779, 5.132, 6.219], [3.767, 7.448, 6.24], [1.265, 5.134, 6.253], [3.79, 2.463, 6.307], [1.245, 2.569, 6.3], [5.02, 7.099, 7.055], [0.016, 5.494, 7.048], [2.513, 7.112, 7.079], [2.52, 5.469, 7.075], [2.517, 2.522, 7.152], [0.004, 2.518, 7.161], [3.926, 3.991, 8.368], [1.096, 1.045, 8.384], [2.522, 2.504, 8.612], [-0.002, 6.291, 9.26], [2.513, 6.291, 9.274], [1.248, 3.404, 10.169], [3.784, 1.63, 10.176], [3.808, 4.443, 11.165], [1.223, 0.583, 11.169], [3.754, 7.226, 12.03], [1.279, 5.351, 12.029], [0.005, 2.514, 12.897], [2.521, 2.509, 12.78], [3.783, 5.393, 13.841], [1.254, 7.184, 13.847], [3.78, 0.624, 14.722], [1.264, 4.402, 14.72], [3.774, 3.411, 15.6], [1.266, 1.617, 15.603], [0.007, 6.29, 16.671], [2.524, 6.288, 16.555], [3.796, 1.579, 17.415], [1.247, 3.451, 17.418]]}, "structure_relaxed_in_r2scan": {"lattice_angstrom": [[5.035, 0.0, 0.0], [0.0, 7.553, 0.0], [-2.536, 2.455, 32.114]], "species": ["Pt", "Pt", "Nb", "Nb", "Nb", "Nb", "C", "Nb", "Nb", "C", "C", "C", "C", "C", "C", "C", "C", "C", "C", "C", "C", "C", "C", "C", "C", "C", "C", "C", "C", "C", "C", "C", "C", "C", "C", "C", "C", "C", "C", "C", "C", "C", "C", "C", "C", "C", "C", "C", "C", "C", "C", "C", "C", "C", "C", "C", "C", "C", "C", "C", "C", "C", "C", "C", "C", "C", "C", "C", "C", "C", "C", "C", "C", "C", "C", "C", "C", "C", "C", "C", "C", "C", "C", "C", "C", "C", "C", "C", "C", "C", "C", "C", "C", "C", "C", "C", "C", "C", "C", "C", "C", "C", "C", "C", "C", "C", "C", "C", "C", "C", "C", "C", "C", "C", "C", "C", "C", "C", "C", "C", "C", "C", "C", "C", "C", "C", "C", "C", "C", "Nb", "Nb", "C", "Nb", "Nb", "Nb", "Nb", "Pt", "Pt", "Nb", "Nb", "Nb", "Nb", "Nb", "Nb", "Pt", "Pt", "Nb", "Nb", "Nb", "Nb", "Nb", "Nb"], "cartesian_positions_angstrom": [[3.825, 5.729, -13.86], [1.219, 1.858, -13.842], [1.267, 4.712, -12.807], [3.779, 2.867, -12.795], [2.52, 7.562, -11.947], [0.005, 0.019, -11.892], [2.512, 3.822, -11.286], [3.98, 5.263, -11.039], [1.113, 2.31, -10.995], [-0.01, 3.783, -9.836], [2.515, 3.77, -9.831], [2.533, 6.729, -9.74], [2.506, 0.831, -9.733], [5.018, 0.797, -9.703], [0.013, 6.765, -9.705], [3.777, 3.726, -8.978], [1.248, 3.823, -8.98], [1.268, 6.396, -8.911], [3.765, 1.166, -8.905], [3.771, 6.398, -8.873], [1.261, 1.156, -8.868], [1.26, 5.087, -8.068], [3.769, 5.053, -8.057], [3.78, 2.472, -8.057], [1.262, 2.502, -8.055], [3.764, 0.012, -7.897], [1.265, 7.542, -7.894], [2.516, 5.041, -7.155], [2.516, 2.504, -7.155], [5.036, 5.046, -7.163], [0.004, 2.508, -7.152], [5.032, 0.001, -7.054], [2.515, 7.555, -7.04], [2.52, 3.772, -6.26], [0.0, 3.779, -6.263], [2.517, 6.279, -6.21], [2.518, 1.273, -6.205], [5.034, 6.284, -6.219], [5.034, 1.269, -6.211], [3.778, 3.779, -5.357], [1.259, 3.776, -5.359], [1.257, 6.28, -5.333], [1.256, 1.269, -5.33], [3.776, 1.268, -5.324], [3.779, 6.28, -5.336], [1.259, 2.52, -4.453], [3.777, 5.034, -4.451], [3.777, -0.007, -4.447], [1.258, 5.032, -4.452], [3.777, 2.522, -4.451], [1.259, 7.551, -4.448], [2.518, 0.0, -3.561], [2.518, 2.518, -3.561], [2.518, 5.036, -3.561], [0.0, 0.0, -3.561], [0.0, 2.518, -3.561], [0.0, 5.036, -3.561], [2.518, 1.259, -2.67], [2.518, 3.777, -2.67], [2.518, 6.294, -2.67], [0.0, 1.259, -2.67], [0.0, 3.777, -2.67], [5.036, 6.294, -2.67], [3.777, 6.294, -1.78], [3.777, 1.259, -1.78], [3.777, 3.777, -1.78], [1.259, 6.294, -1.78], [1.259, 1.259, -1.78], [1.259, 3.777, -1.78], [3.777, 7.553, -0.89], [3.777, 2.518, -0.89], [3.777, 5.036, -0.89], [1.259, 7.553, -0.89], [1.259, 2.518, -0.89], [1.259, 5.036, -0.89], [0.0, 5.036, 0.0], [0.0, 0.0, 0.0], [0.0, 2.518, 0.0], [2.518, 5.036, 0.0], [2.518, 0.0, 0.0], [2.518, 2.518, 0.0], [0.0, 6.294, 0.89], [0.0, 1.259, 0.89], [0.0, 3.777, 0.89], [2.518, 6.294, 0.89], [2.518, 1.259, 0.89], [2.518, 3.777, 0.89], [1.259, 3.777, 1.78], [1.259, 6.294, 1.78], [1.259, 1.259, 1.78], [3.777, 3.777, 1.78], [3.777, 6.294, 1.78], [3.777, 1.259, 1.78], [1.259, 5.036, 2.67], [1.259, 7.553, 2.67], [1.259, 2.518, 2.67], [3.777, 5.036, 2.67], [3.777, 7.553, 2.67], [3.777, 2.518, 2.67], [2.518, 2.518, 3.561], [2.518, 5.036, 3.561], [2.518, 0.0, 3.561], [5.036, 2.518, 3.561], [5.036, 5.036, 3.561], [5.036, 0.0, 3.561], [2.514, 6.296, 4.4], [-0.006, 6.297, 4.404], [2.513, 1.249, 4.483], [-0.004, 1.248, 4.488], [2.514, 3.786, 4.477], [5.035, 3.786, 4.479], [3.765, 6.302, 5.247], [1.26, 6.283, 5.246], [1.262, 1.244, 5.39], [3.772, 3.786, 5.377], [3.77, 1.212, 5.399], [1.255, 3.814, 5.388], [1.255, 7.451, 6.218], [3.77, 5.13, 6.207], [3.76, 7.453, 6.254], [1.264, 5.124, 6.242], [3.789, 2.48, 6.308], [1.258, 2.568, 6.309], [5.016, 7.082, 7.05], [0.01, 5.486, 7.045], [2.491, 7.111, 7.084], [2.52, 5.45, 7.071], [2.518, 2.538, 7.162], [0.016, 2.496, 7.165], [3.87, 3.958, 8.299], [0.977, 1.027, 8.422], [2.527, 2.38, 8.609], [-0.013, 6.235, 9.233], [2.51, 6.267, 9.282], [1.246, 3.409, 10.13], [3.75, 1.565, 10.161], [3.807, 4.405, 11.171], [1.194, 0.534, 11.213], [3.746, 7.181, 12.035], [1.263, 5.312, 12.001], [-0.018, 2.479, 12.9], [2.494, 2.476, 12.8], [3.77, 5.345, 13.837], [1.23, 7.134, 13.852], [3.761, 0.581, 14.726], [1.245, 4.36, 14.725], [3.753, 3.365, 15.615], [1.26, 1.579, 15.604], [-0.011, 6.246, 16.652], [2.504, 6.245, 16.557], [3.778, 1.533, 17.43], [1.228, 3.407, 17.439]]}}], "notes_on_the_results": {"notes": ["the search could add or remove atoms at the chemical potentials given, as if from a reservoir, and the interface energy includes what that gained; had the two crystals been their only source, with pure elements left over, the same cells would give 3.83 J/m², or less if those elements reacted in turn"]}, "run_times": ["structure search with the learned potential PET-MAD, 2 runs (101 to 152 atoms): 480 to 657 s each on 16 vCPUs (Intel Xeon).", "r²SCAN relaxation in our DFT code, 2 runs (101 to 152 atoms): 262 to 852 s each on 16 vCPUs (AMD EPYC, Intel Xeon).", "r²SCAN single point in our DFT code (101 atoms): 214 s on 16 vCPUs (AMD EPYC).", "r²SCAN single point in our DFT code (152 atoms): 111 s on 16 vCPUs (AMD EPYC)."]}